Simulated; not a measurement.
{"formula": "BaNi3Ge2", "space_group": "P6_3/mmc", "property": "optical response and colour of a metal", "method": {"name": "r²SCAN", "program": "dft", "known_error": "In our tests on 21 metals, its reflectance near 633 nm missed the measured one by 4 percentage points in the median, but by 19 to 28 in copper, TiN and AuAl₂, and in an earlier test by 38 in VN."}, "notes": ["The spectrum is that of independent particles, without local fields or spin–orbit coupling. The free electrons' damping isn't calculated, but taken as 0.1 eV. The transitions between bands are smeared by 0.1 eV, and their lifetimes, which would smooth peaks and dips, are left out.", "A reflectance is a flat surface's at normal incidence, and the colour is that of its mirror reflection in daylight. They and ε are means over polarisations. The film is free-standing and has that mean ε, and the sunlight is AM1.5G. The sphere is far smaller than the wavelength, and a value for a range is a mean over photon energy.", "The lowest plasmon is taken as the first energy at which ε₁ rises through zero with an ε₂ under 2, or under 5 if that zero is sharp. The strongest peak of energy loss can lie far higher. Over 8 eV ε₁ often grazes zero, so the plasmon can be many eV wide, and another zero could have counted. Its energy hasn't been tested against measurement."], "structure": {"cell": {"a": 4.036, "c": 15.078}, "sites": [["Ba", "2b", 0, 0, 0.25], ["Ni", "2a", 0, 0, 0], ["Ni", "4f", "1/3", "2/3", 0.0649], ["Ge", "4f", "1/3", "2/3", 0.5908]], "relaxed_in": "r²SCAN", "starting_structure": "a calculated one from the Alexandria database"}, "values": {"unscreened_plasma_energy_of_free_electrons_eV": 4.54, "least_unscreened_plasma_energy_over_polarisations_eV": 1.86, "polarisation_of_plasmon_and_onset": "across c", "lowest_plasmon_eV": 12.29, "interband_onset_eV": null, "reflectance_percent": {"450 nm": 39, "550 nm": 44, "633 nm": 50, "650 nm": 51}, "permittivity_at_633_nm": {"ε1": -1.3, "ε2": 11}, "interband_ε2": {"0.5 eV": 42, "0.75 eV": 22, "1 eV": 20, "1.25 eV": 16, "1.5 eV": 12, "2 eV": 10, "3 eV": 7.3, "5 eV": 7.6}, "plasmonic_quality_−ε1/ε2_at_633_nm": 0.12, "colour_CIELAB": {"L*": 73, "a*": 3, "b*": 7, "C*": 8}, "sunlight_absorbed_by_an_opaque_piece_percent": 44, "daylight_through_a_10_nm_film_percent": 41, "width_of_hyperbolic_range_eV": 0.0, "absorption_of_a_small_sphere_in_water_um2_per_um3": {"400 to 700 nm": 25, "700 to 1350 nm": 6.9}, "mean_interband_ε2_from_800_to_2500_nm": 20}, "ground_state": {"method": "r²SCAN", "program": "dft", "energy_above_hull_meV_per_atom": 22, "magnetic_order": "none"}, "notes_on_the_results": {"notes": ["The free electrons' plasma energy is 4.54 eV (5.4 across c and 1.9 along c). The plasmon is given for light polarised across c, where the crystal conducts best. That polarisation's ε₁ first rises through zero at 2.97 eV, but with an ε₂ of 7.3 that is too damped to count as a plasmon. The lowest zero that is sharp, or has little loss, is the plasmon at 12.29 eV.", "Up to 8 eV, the mean ε₂ of the transitions between bands has a local peak of 7.9 at 5.2 eV. For light polarised across c, the ε₂ of the transitions between bands is already over 1 at 0.3 eV, the lowest energy that is looked at, so no onset is given. A clear window, in which it stays under 1 just above the plasmon, is looked for only where the plasmon lies under 5 eV.", "At 633 nm, by axis, ε is −4.6 + 8.8i across c and 5.3 + 14i along c. Depending on the polarisation, it reflects 54% across c and 43% along c, a contrast of 11 points.", "The absorption of a small sphere of it in water has no strong, clear peak between 0.5 and 5 eV. The sphere's plasmon needs ε₁ near −3.5 and a small ε₂.", "From 0.60 eV to 2.97 eV, ε₁ is negative for one polarisation and positive for another, and that is the widest of several such stretches. But to count as hyperbolic it has to be larger in size than ε₂ in both, and no such range is 0.05 eV wide. Within that stretch it comes nearest at 1.04 eV, where ε is −27 + 22i across c and 8.5 + 18i along c."]}, "run_times": {"this_property": ["r²SCAN single point with independent-particle optics (12 atoms, 363 k-points, 198 bands, k·p interpolation between the k-points): 2.0 min on 4 vCPUs (AMD EPYC)."]}}